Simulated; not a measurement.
{"material": "amorphous Al₅₀Ti₃₂Ta₁₈ oxide", "family": "amorphous high-κ oxides", "design": {"base": "Al", "second": "Ta", "second_percent": 18, "third": "Ti", "third_percent": 32, "fourth": null, "fourth_percent": 0, "nitrogen": 0}, "nominal_atomic_percent": {"Al": 17.61, "O": 64.79, "Ta": 6.34, "Ti": 11.27}, "method": "One cell of this glass, which learned potentials quenched from the melt and DFT then relaxed. One cell's values scatter about the glass's. Springs kept the hot anions from pairing. So fast a quench leaves more disorder than a real glass has, and the composition may really crystallise or unmix. VASP then calculated the cells in r²SCAN+rVV10 at one k-point, without spin. A cell counts as relaxed if no force is over 0.15 eV/Å. A learned potential proposes how the ions follow a strain or a field, and directions in which it slides are pinned. That can leave one cell's modulus a fifth too high. The moduli are Voigt's averages, an upper bound. Neighbours are counted within 1.32 times the cation's usual distance to its three nearest anions, and their means are over the cations. The mean bond length averages each kind of bond's median. The formation energy is from the elements' crystals and molecules, whose runs had their own cutoff and k-meshes, with no correction. The electrons' responses are plain r²SCAN's. The spectrum is of independent electrons on a finer mesh, with the empty bands raised by HSE06's shift. Tauc's line is fitted where α is 30,000 to 200,000 per cm, and no gap is given where it ends well below the cells' lowest transitions. The index is at 633 nm, from ε∞ in a finite field, with that spectrum's dispersion.", "check_against_measurements": {"summary": "Against measurements on dense films and bulk glasses of oxides and oxynitrides, this method's mean error, and its root-mean-square error in a change, were: density 1% low and 5% (45 cases); Young's modulus 18% low and 21% (29 cases); index 1% high and 3% (34 cases); dielectric constant κ 3% low and 37% (76 cases); Tauc gap 13% low and 23% (31 cases, and 1 with no value). Over amorphous materials of all sorts, they were 1% high and 2% for 50 bond lengths, and 1% high and 13% for 53 coordination numbers. No formation energy or thermal conductivity was compared.", "properties": {"density": {"bar": "met", "least_change_taken_as_resolved": "12%"}, "Young's modulus": {"bar": "missed, with an error in a change of 21% (23% among films), against a bar of 11% and 64% for predicting no change", "least_change_taken_as_resolved": "26%"}, "refractive index": {"bar": "missed, with an error in a change of 4.1% among films, against a bar of 3.5% and 19% for predicting no change", "least_change_taken_as_resolved": "7%"}, "dielectric constant κ": {"bar": "missed, with an error in a change of 37% (45% among films), against a bar of 15% and 90% for predicting no change", "least_change_taken_as_resolved": "57%"}, "Tauc gap": {"bar": "missed, with an error in a change of 23%, against a bar of 9% and 39% for predicting no change", "least_change_taken_as_resolved": "26%"}, "mean bond length": {"bar": "missed, with an error in a change of 2.7% among films, against a bar of 2% and 22% for predicting no change", "least_change_taken_as_resolved": "4%"}, "mean coordination number": {"bar": "missed, with an error in a change of 13% (15% among films), against a bar of 10% and 69% for predicting no change", "least_change_taken_as_resolved": "17%"}}}, "atoms_in_the_cell": {"Al": 18, "O": 66, "Ta": 6, "Ti": 12}, "density_g_per_cm3": 4.236, "youngs_modulus_gpa": 112.646, "mean_coordination": 5.028, "mean_bond_length_angstrom": 1.88, "formation_energy_ev_per_atom": -3.184, "static_dielectric_constant": 12.061, "refractive_index": 1.945, "tauc_gap_ev": 4.572, "bulk_modulus_gpa": 93.41, "shear_modulus_gpa": 43.358, "electronic_dielectric_constant": 3.646, "hse06_gap_between_levels_at_gamma_ev": 4.408, "failures": [], "structure_from_the_learned_potential": {"cubic_cell_side_angstrom": 10.802, "positions_angstrom": {"Al": [[10.568, 6.113, 1.744], [1.035, 4.736, 3.925], [2.293, 9.697, 0.72], [6.06, 7.746, 1.463], [9.04, 7.541, 8.049], [9.135, 2.799, 7.329], [5.832, 6.524, 7.604], [7.372, 4.676, 3.171], [2.406, 4.859, 1.298], [3.607, 4.885, 7.427], [5.732, 3.747, 5.476], [6.744, 8.329, 9.728], [10.465, 5.52, 10.001], [2.694, 2.678, 5.746], [8.893, 10.044, 9.159], [7.866, 5.563, 0.221], [7.945, 5.167, 6.362], [9.455, 3.23, 2.319]], "O": [[1.869, 8.661, 2.097], [8.25, 5.616, 4.551], [9.403, 9.007, 4.241], [0.816, 10.725, 4.12], [4.884, 0.329, 8.38], [4.33, 7.763, 1.916], [3.964, 6.681, 7.08], [4.42, 1.404, 2.16], [9.367, 1.722, 5.964], [4.446, 2.209, 10.373], [6.605, 6.392, 2.605], [9.673, 7.189, 6.403], [4.145, 3.646, 6.192], [0.664, 4.602, 8.788], [8.458, 8.354, 9.512], [0.24, 5.797, 5.057], [2.272, 5.691, 2.915], [1.96, 4.679, 6.615], [10.661, 1.91, 2.628], [7.217, 7.917, 4.852], [2.361, 3.143, 1.689], [8.92, 4.542, 9.875], [3.126, 1.287, 4.617], [5.571, 10.104, 3.776], [7.923, 2.299, 8.549], [9.455, 2.428, 0.676], [7.042, 0.103, 6.124], [8.228, 3.065, 3.627], [10.334, 10.118, 1.73], [4.317, 7.234, 4.517], [5.795, 4.552, 3.918], [1.46, 1.74, 10.337], [6.116, 5.615, 6.064], [4.585, 9.395, 6.235], [9.784, 0.273, 10.201], [6.529, 4.094, 10.508], [1.502, 3.133, 4.471], [5.808, 9.281, 0.068], [7.299, 8.835, 2.153], [3.099, 3.905, 8.885], [10.504, 6.799, 8.737], [2.108, 8.305, 4.632], [5.945, 8.225, 8.154], [10.575, 4.585, 2.681], [8.131, 0.417, 3.594], [7.357, 3.43, 6.217], [1.524, 7.255, 7.212], [10.052, 9.343, 7.978], [10.538, 7.296, 3.013], [9.435, 6.439, 0.488], [1.797, 0.482, 1.637], [10.482, 2.302, 8.32], [7.139, 10.372, 8.949], [7.692, 6.353, 7.76], [3.681, 10.642, 0.127], [0.974, 5.561, 0.516], [8.142, 4.427, 1.619], [2.147, 1.927, 7.217], [6.834, 1.358, 0.129], [2.238, 9.513, 7.423], [3.91, 5.086, 0.461], [5.161, 5.126, 8.478], [9.542, 4.517, 6.933], [1.451, 9.081, 10.104], [6.647, 6.869, 10.786], [5.842, 2.048, 4.731]], "Ta": [[5.46, 0.264, 10.174], [7.838, 1.603, 4.965], [0.393, 5.668, 7.034], [3.094, 8.234, 6.242], [7.934, 2.81, 10.286], [1.412, 2.732, 8.705]], "Ti": [[7.375, 9.497, 3.738], [9.394, 7.16, 4.61], [0.158, 9.269, 3.135], [10.699, 0.925, 0.755], [3.168, 1.741, 0.846], [5.998, 6.566, 4.363], [3.031, 7.485, 3.088], [1.416, 1.396, 3.404], [4.751, 0.874, 3.832], [4.675, 4.139, 9.996], [0.952, 8.713, 8.417], [5.94, 10.072, 7.3]]}}, "structure_relaxed_by_dft": {"cubic_cell_side_angstrom": 10.787, "positions_angstrom": {"Al": [[10.583, 6.095, 1.702], [1.076, 4.717, 3.873], [2.284, 9.717, 0.705], [6.053, 7.73, 1.473], [9.037, 7.559, 8.027], [9.07, 2.82, 7.3], [5.817, 6.526, 7.582], [7.357, 4.699, 3.164], [2.441, 4.873, 1.24], [3.609, 4.866, 7.43], [5.753, 3.739, 5.504], [6.734, 8.328, 9.725], [10.44, 5.513, 9.981], [2.678, 2.702, 5.758], [8.873, 10.041, 9.142], [7.844, 5.532, 0.214], [7.954, 5.213, 6.337], [9.445, 3.231, 2.322]], "O": [[1.87, 8.689, 2.079], [8.278, 5.672, 4.539], [9.382, 8.84, 4.25], [0.767, 10.7, 4.149], [4.865, 0.318, 8.359], [4.333, 7.719, 1.971], [3.957, 6.658, 7.09], [4.446, 1.513, 2.17], [9.36, 1.716, 5.96], [4.459, 2.2, 10.348], [6.574, 6.367, 2.619], [9.707, 7.128, 6.405], [4.16, 3.623, 6.205], [0.672, 4.6, 8.781], [8.45, 8.35, 9.504], [0.35, 5.794, 5.042], [2.287, 5.667, 2.866], [1.968, 4.625, 6.622], [10.657, 1.916, 2.622], [6.878, 7.986, 4.913], [2.343, 3.172, 1.627], [8.912, 4.521, 9.842], [3.11, 1.3, 4.619], [5.503, 10.127, 3.715], [7.885, 2.262, 8.523], [9.464, 2.44, 0.681], [7.03, 0.061, 6.096], [8.222, 3.065, 3.633], [10.337, 10.119, 1.738], [4.161, 7.159, 4.562], [5.8, 4.522, 3.934], [1.43, 1.707, 10.326], [6.11, 5.608, 6.044], [4.545, 9.371, 6.217], [9.746, 0.305, 10.181], [6.537, 4.082, 10.487], [1.505, 3.131, 4.457], [5.807, 9.263, 0.107], [7.285, 8.786, 2.216], [3.09, 3.89, 8.886], [10.479, 6.785, 8.727], [2.022, 8.309, 4.605], [5.917, 8.212, 8.157], [10.558, 4.595, 2.673], [8.176, 0.355, 3.607], [7.39, 3.454, 6.239], [1.547, 7.243, 7.236], [10.007, 9.335, 7.933], [10.649, 7.266, 2.958], [9.416, 6.41, 0.483], [1.826, 0.502, 1.67], [10.444, 2.342, 8.296], [7.108, 10.342, 8.95], [7.685, 6.379, 7.728], [3.688, 10.644, 0.156], [0.994, 5.56, 0.475], [8.131, 4.418, 1.621], [2.132, 1.897, 7.208], [6.84, 1.349, 0.148], [2.187, 9.533, 7.331], [3.955, 5.115, 0.432], [5.184, 5.093, 8.449], [9.546, 4.529, 6.903], [1.453, 9.114, 10.063], [6.644, 6.856, 10.776], [5.865, 2.045, 4.77]], "Ta": [[5.462, 0.264, 10.156], [7.844, 1.575, 4.939], [0.403, 5.651, 7.067], [3.065, 8.188, 6.197], [7.945, 2.785, 10.262], [1.405, 2.712, 8.693]], "Ti": [[7.297, 9.465, 3.797], [9.603, 7.032, 4.583], [0.154, 9.252, 3.137], [10.692, 0.944, 0.751], [3.186, 1.756, 0.865], [5.885, 6.561, 4.355], [2.972, 7.481, 3.074], [1.407, 1.371, 3.434], [4.744, 0.929, 3.833], [4.692, 4.123, 9.969], [0.953, 8.75, 8.368], [5.902, 10.034, 7.272]]}}, "run_times": ["melt and quench on the learned potential PET-MAD-S 1.6 (with VASP's single points, to correct its pressure), 6 runs (99 to 102 atoms): 6,224 to 8,237 s each on 4 vCPUs (AMD EPYC).", "r²SCAN+rVV10 relaxation in VASP, 6 runs (99 to 102 atoms): 401 to 1,193 s each on 16 vCPUs (AMD EPYC, Intel Xeon).", "r²SCAN response to a field in VASP, 4 runs (99 to 102 atoms): 717 to 2,017 s each on 16 vCPUs (AMD EPYC, Intel Xeon).", "r²SCAN+rVV10 force constants in VASP, 4 runs (99 to 102 atoms): 424 to 1,186 s each on 16 vCPUs (AMD EPYC, Intel Xeon).", "r²SCAN+rVV10 elastic constants in VASP, 6 runs (99 to 102 atoms): 927 to 1,383 s each on 16 vCPUs (AMD EPYC, Intel Xeon).", "HSE06 levels in VASP, 4 runs (99 to 102 atoms): 149 to 311 s each on 16 vCPUs (AMD EPYC, Intel Xeon).", "r²SCAN optical spectrum in VASP, 4 runs (99 to 102 atoms): 432 to 705 s each on 16 vCPUs (AMD EPYC, Intel Xeon)."]}